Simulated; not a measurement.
{"formula": "LuNb6Cl18", "space_group": "R-3", "property": "relaxed structure and formation energy", "method": {"name": "r²SCAN+rVV10", "program": "dft", "known_error": "On compounds with a large volume per atom in our tests, it missed measured formation enthalpies by 0.06 eV per atom and volumes by 1.7% on average. Its competing phases and elements may have used any of our builds. Put on one zero, their energies agreed within 0.13 meV per atom in nine of ten, but about one magnetic run in fifty ended in another state."}, "notes": ["A learned potential took the relaxation's first steps, and DFT finished it. No distortion of lower symmetry was looked for, except any that an order of spins or orbitals brings, so the crystal may be unstable against one.", "In our tests the cohesive energies of 22 transition metals missed by 0.4 eV per atom on average, and a compound carries its elements' errors in proportion.", "A label such as Cl1 counts that element's sites, in the structure's order.", "Our list of phases has no other structure of this formula, so none was compared.", "Its gap is called direct or indirect in the zone of the magnetic cell, which is twice as large as the crystal's primitive cell and folds its bands.", "r²SCAN+rVV10 can choose the wrong magnetic order, or give one to a crystal that really has none."], "caution": "Some of these results are doubtful; see the notes after them.", "values": {"formation_energy_eV_per_atom": -1.789, "energy_above_hull_meV_per_atom": 0, "cohesive_energy_eV_per_atom": 4.54, "band_gap_eV": 0.29, "gap_is_direct": false, "least_direct_gap_eV": 0.31, "density_g_per_cm3": 3.69, "volume_Å3_per_atom": 24.68, "magnetic_order": "antiferromagnetic", "kind_of_order_is_decided_in_this_method": false, "net_moment_μB_per_formula_unit": 0.0, "dimensions_of_bonding": 3, "is_polar": false, "nearest_neighbours_Å": {"Nb–Cl": 2.43, "Lu–Cl": 2.59}, "neighbours": {"Lu": "6 Cl at 2.59 Å [LuCl₆ octahedron]", "Nb": "5 Cl (1 at 2.43, 3 at 2.44 and 1 at 2.63 Å) and 4 Nb at 2.95 Å", "Cl1": "1 Lu at 2.59 Å and 1 Nb at 2.63 Å", "Cl2": "2 Nb at 2.43 and 2.44 Å (74° apart)", "Cl3": "2 Nb at 2.44 Å (74° apart)"}, "lowest_mixture_of_other_formulas": [{"formula": "Nb3Cl8", "space_group": "P-3m1", "share_of_atoms": 0.44, "formation_energy_eV_per_atom": -1.655, "structure_is_from": "the Materials Project"}, {"formula": "Nb3Cl7", "space_group": "Cmce", "share_of_atoms": 0.4, "formation_energy_eV_per_atom": -1.604, "structure_is_from": "the Materials Project"}, {"formula": "LuCl3", "space_group": "R-3", "share_of_atoms": 0.16, "formation_energy_eV_per_atom": -2.621, "structure_is_by_analogy": true}], "energy_above_that_mixture_meV_per_atom": 0}, "structure": {"cell": {"a": 9.215, "c": 25.175}, "sites": [["Lu", "3a", 0, 0, 0], ["Nb", "18f", 0.0421, 0.202, 0.5479], ["Cl", "18f", 0.0338, 0.2452, 0.9411], ["Cl", "18f", 0.0484, 0.2341, 0.3892], ["Cl", "18f", 0.0533, 0.2462, 0.1674]], "relaxed_in": "r²SCAN+rVV10", "before_relaxation": {"source": "a calculated one from the Materials Project", "space_group": "R-3", "cell": {"a": 9.42, "c": 25.34}, "sites": [["Lu", "3a", 0, 0, 0], ["Nb", "18f", 0.0458, 0.2001, 0.5478], ["Cl", "18f", 0.0206, 0.2347, 0.9416], ["Cl", "18f", 0.0525, 0.232, 0.3894], ["Cl", "18f", 0.0517, 0.2546, 0.1676]]}}, "notes_on_the_results": {"notes": ["The hull is built from a list of measured and predicted phases of these elements, in the same method. Most of those were relaxed by a learned potential and then loosely by DFT, which in a few left the potential's cell as it was. Unlike the crystal, the competing phases and elements weren't searched for opposed orders of spins that no one atom holds, which could lower some of them.", "The formation energy is relative to hcp Lu (ferromagnetic in r²SCAN+rVV10, unlike the real metal; the moments lower that metal by about 25 meV per Lu atom), bcc Nb and Cl₂ molecules.", "The magnetic order is undecided, since the lowest states are too close to rank with confidence. Each spin is spread over several atoms or lies between them. The spin density's absolute value adds up to 1.15 μB per formula unit, and the moments within atomic spheres, without their signs, to 0.62. The state that counts as parallel spins has a net moment of 1.00 μB per formula unit.", "The gap depends on the order: in r²SCAN+rVV10 and on the same k-points, another state, with a net moment of 1.0 μB per formula unit, has a gap that is 0.06 eV narrower.", "In r²SCAN+rVV10, a gap as narrow as this crystal's is often half the real one, or less."]}, "run_times": {"relaxation_and_ground_state": ["The learned potential PET-MAD, first guess at the structure, which DFT may not use (25 atoms): 15 s on 4 vCPUs (AMD EPYC).", "r²SCAN+rVV10 single point, 12 runs: from 6 s (25 atoms, 50 k-points, light settings) to 12 min (50 atoms, 32 k-points, spin-polarised) on 16 vCPUs, summing to 28 min.", "r²SCAN+rVV10 single point, 7 runs (spin-polarised): from 30 s (25 atoms, 2×2×2 k-mesh, light settings) to 3.3 min (50 atoms, 32 k-points) on 4 vCPUs (Intel Xeon), summing to 12 min.", "r²SCAN+rVV10 relaxation (25 atoms, 50 k-points, spin-polarised, 6 steps): 31 s on 16 vCPUs (AMD EPYC).", "r²SCAN+rVV10 single point with band energies, 2 runs (50 atoms, 32 k-points, spin-polarised): 70 s (bands at 33 k-points) and 5.8 min (bands at 48 k-points) on 16 vCPUs (Intel Xeon).", "Together these used 10 vCPU-hours."]}}